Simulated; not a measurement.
{"formula": "TiRh3", "space_group": "Pm-3m", "property": "relaxed structure and ground state", "method": {"name": "vdW-DF3-opt2", "program": "VASP 6.6.1", "in_general": "The crystal is relaxed with density functional theory in VASP, a plane-wave PAW code, using vdW-DF3-opt2, a nonlocal van der Waals functional, with spin. DFT starts from a learned potential's guess (PET-MAD or PET-OMat) where that lies near the starting structure, and from the starting structure too where the guess goes far. A few collinear magnetic orders are tried wherever a moment survives, and the relaxation keeps the starting symmetry unless such an order lowers it. All this is at 0 K, for perfectly ordered crystals, without zero-point energy, spin–orbit coupling or a Hubbard U. VASP gives the energies, forces and stresses, and our own optimiser moves the atoms and the cell, with the stress corrected for the finite cutoff."}, "structure": {"cell": {"a": 3.822}, "sites": [["Ti", "1a", 0, 0, 0], ["Rh", "3c", 0, 0.5, 0.5]], "relaxed_in": "vdW-DF3-opt2", "starting_structure": "a measured one from the Crystallography Open Database", "before_relaxation": {"space_group": "Pm-3m", "cell": {"a": 3.822}, "sites": [["Ti", "1a", 0, 0, 0], ["Rh", "3c", 0, 0.5, 0.5]]}}, "values": {"volume_Å3_per_atom": 13.95, "density_g_per_cm3": 10.61, "formation_energy_eV_per_atom": -0.639, "band_gap_eV": 0.0, "magnetic_order": "none"}, "measured": ["Measured at an unlisted temperature: a = 3.822 Å (Transactions of the American Institute of Mining, Metallurgical and Petroleum Engineers 215, 976, 1959; COD 1537861). The relaxed volume is the same."], "notes_on_the_results": {"notes": ["Relaxed TiRh₃: space group Pm-3m, 4 atoms in the primitive cell, 13.95 Å³ per atom, 10.61 g/cm³", "Neighbours: Ti has 12 Rh at 2.70 Å [cuboctahedron]. Rh has 4 Ti at 2.70 Å and 8 Rh at 2.70 Å [cuboctahedron]. The shortest Ti–Ti distance is 3.82 Å.", "Formation energy: −0.639 eV per atom, from ω-Ti (space group P6/mmm; vdW-DF3-opt2 puts this form 12 meV per atom lower than hcp Ti) and fcc Rh (space group Fm-3m).", "Magnetism: no moments. No lower state came from starting with parallel or opposed spins.", "Band gap (vdW-DF3-opt2): none, so it is a metal. The density of states at the Fermi level, averaged over about 0.1 eV, is 0.89 per eV per atom."]}, "run_times": {"this_calculation": ["VASP, vdW-DF3-opt2 single point, 9 runs (light settings): from 15 s (4 atoms, 432 k-points) to 87 s (8 atoms, 6×6×6 k-mesh, spin-polarised) on 16 vCPUs, summing to 6.2 min.", "The learned potential PET-OMat, finite-difference Hessian to precondition DFT's relaxation, 2 runs (4 atoms): 6 to 7 s each on 4 vCPUs (Intel Xeon).", "VASP, vdW-DF3-opt2 relaxation, 2 runs (4 atoms, 3 steps): 64 s (500 k-points) and 1.9 min (2,048 k-points) on 16 vCPUs (AMD EPYC).", "VASP, vdW-DF3-opt2 single point with band energies (4 atoms, 864 k-points, bands at 85 k-points): 48 s on 16 vCPUs (AMD EPYC).", "Together these used 2.7 vCPU-hours."]}}